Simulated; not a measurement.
{"formula": "CsKCd2Sb2", "space_group": "P-3m1", "property": "spin–orbit splittings at the band edges", "method": {"name": "r²SCAN with spin–orbit coupling", "program": "dft", "known_error": "In our tests on 11 semiconductors with no atom heavier than tellurium, r²SCAN's split-off energies were typically 5% under the measured ones (in Carrier and Wei, arXiv:cond-mat/0403409), while its gaps are usually too narrow, and its spin splittings have had only one test against measurement (Sakano et al., arXiv:1205.3005)."}, "notes": ["The bands, and so the gap, were made self-consistent with spin–orbit coupling, with no atom moved.", "The crystal has an inversion, which with time reversal keeps every level twofold, so no band's spins are split.", "The remaining notes are on the crystal's structure and ground state.", "Without spin–orbit coupling, a narrow gap in r²SCAN+rVV10 of a compound of Sb, Te, Hg or Tl can be too wide as well as too narrow.", "With spin–orbit coupling a gap in r²SCAN+rVV10 is usually too narrow, so it needn't be nearer the real one than the gap without."], "structure": {"cell": {"a": 4.832, "c": 10.822}, "sites": [["Cs", "1a", 0, 0, 0], ["K", "1b", 0, 0, 0.5], ["Cd", "2d", "1/3", "2/3", 0.2767], ["Sb", "2d", "1/3", "2/3", 0.7319]], "relaxed_in": "r²SCAN+rVV10", "starting_structure": "a calculated one from the Alexandria database"}, "values": {"r²SCAN_gap_without_the_coupling_eV": 0.55, "r²SCAN_gap_with_the_coupling_eV": 0.36, "valence_top_at": "Γ", "conduction_bottom_at": "Γ", "valence_spin_splitting_meV": 0, "valence_spin_splitting_coefficient_α_eV_Å": 0, "conduction_spin_splitting_meV": 0, "conduction_spin_splitting_coefficient_α_eV_Å": 0}, "ground_state": {"method": "r²SCAN+rVV10", "program": "dft", "energy_above_hull_meV_per_atom": 21, "magnetic_order": "none"}, "notes_on_the_results": {"notes": ["Without the coupling, neither edge is a threefold level that lies clear of the other bands, so no split-off energy is given."]}, "run_times": {"this_property": ["r²SCAN single point, 2 runs (6 atoms): 6 s (75 k-points) and 11 s (243 k-points) on 4 vCPUs (Intel Xeon).", "r²SCAN single point with band energies, 2 runs (6 atoms, 144 k-points): 9 s (bands at 4 k-points) and 30 s (bands at 99 k-points) on 4 vCPUs (Intel Xeon).", "r²SCAN+SOC single point with band energies (6 atoms, 72 k-points, with a search for the band edges over many further k-points): 4 s on 16 vCPUs (AMD EPYC).", "Together these used 4.8 vCPU-minutes."]}}